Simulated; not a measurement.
{"material": "amorphous La₀.₈B₀.₂O₁.₅ on 4H-SiC", "family": "amorphous insulators on GaN and silicon carbide", "design": {"channel": "4H-SiC", "host": "La", "guest": "B", "share": 0.2, "nitrogen": 0}, "what": "band alignment of amorphous La₀.₈B₀.₂O₁.₅ on 4H-SiC(0001)", "method": "The line-up is the mean of 10 stacks in r²SCAN, and the insulator's edges are the median of 6 vibrating cells in dielectric-dependent PBE0. All were quenched with the learned potential PET-MAD. The channel's edges are HSE06's, with spin–orbit coupling. The code is our DFT code, but for the channel's lattice and spin–orbit shift and the permittivity, which are VASP's. The interfaces are abrupt, with no interlayer. A stack has a gap if r²SCAN gives it over 0.3 eV at its one k-point. The others are averaged in, and the barriers are unsound if they are the majority. The optical permittivity is from r²SCAN in VASP.", "check_against_measurements": {"summary": "Barriers for holes were compared with 18 photoemission values from three groups, mostly of simple oxides on GaN. A change of insulator within one group's values was 0.63 eV off, against 1.03 eV for predicting no change, but among the metal oxides alone it was hardly better than predicting no change. Barriers for electrons failed the same check (1.6 eV off, no better than no change), and oxynitrides, the interface's own dipole and the other properties are unchecked.", "properties": {"barrier for holes": {"bar": "missed, with an error in a change of 0.63 eV, where 0.5 was allowed and predicting no change gives 1.03", "least_change_taken_as_resolved": "0.65 eV"}}, "failed": {"barrier for electrons": "an error in a change of 1.63 eV, against a bar of 0.50 and 1.60 for predicting no change"}}, "caveats": ["The hybrid's gaps of these glasses can miss those of real films by about 2 eV either way. Silica's is 9.9 eV against a measured 8.9 (Afanas'ev and Stesmans, 2000), and MgO's barriers on GaN are 2.3 eV for holes and 0.1 for electrons, against a measured 1.2 and 2.8 (Supardan and colleagues, 2019)."], "caution": "Some of these results are doubtful; see the notes after them.", "percent_of_stacks_with_a_gap": 100.0, "channel_gap_ev": 3.137, "values": {"electron_barrier_ev": 0.566, "hole_barrier_ev": 1.933, "insulator_gap_ev": 5.636, "density_g_cm3": 5.76, "optical_permittivity": 3.979}, "standard_errors_of_sampling": {"electron_barrier_ev": 0.15, "hole_barrier_ev": 0.155, "insulator_gap_ev": 0.052, "density_g_cm3": 0.056, "optical_permittivity": 0.038}, "definitions": "The barrier for holes is the channel's valence edge less the insulator's, and that for electrons is the insulator's conduction edge less the channel's. By our own rule, the glass's valence edge passes over one filled level for every 20 anions, which in oxides usually puts it 0.2 to 0.7 eV under the highest, and with nitrogen can put it further. Its conduction edge passes over up to as many empty levels that are spread over fewer than ten atoms.", "notes_on_the_results": {"known_limit": "Against 12 measured cases on GaN and SiC, ten of this method's conduction edges were within about 0.8 eV, as often high as low. MgO's was about 3 eV too low, and that of an oxide of Al and Ti 1.5 eV too high. So a change in the barrier for electrons between insulators was no better than predicting none. "}, "run_times": ["r²SCAN and HSE06 on the channel's crystal in our DFT code (8 atoms): 8 s on 16 vCPUs (Intel Xeon).", "melt, quench and vibrations of the glass with PET-MAD, 6 runs (100 atoms): 1,336 to 2,156 s each on 4 vCPUs (AMD EPYC).", "r²SCAN relaxation of the glass in our DFT code, 6 runs (100 atoms): 276 to 1,097 s each on 16 vCPUs (AMD EPYC, Intel Xeon).", "levels of the glass in our DFT code, once with HSE06 and twice with dielectric-dependent PBE0, 6 runs (100 atoms): 235 to 538 s each on 16 vCPUs (AMD EPYC, Intel Xeon).", "melt and quench of the insulator on the channel with PET-MAD, 10 runs (270 atoms): 1,146 to 1,769 s each on 16 vCPUs (AMD EPYC).", "r²SCAN relaxation of the stack in our DFT code, 10 runs (366 atoms): 271 to 1,052 s each on 16 vCPUs (AMD EPYC, Intel Xeon)."]}